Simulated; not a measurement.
{"material": "amorphous Al₄₆Hf₃₂Mg₂₂ oxide", "family": "amorphous high-κ oxides", "design": {"base": "Al", "second": "Mg", "second_percent": 22, "third": "Hf", "third_percent": 32, "fourth": null, "fourth_percent": 0, "nitrogen": 0}, "nominal_atomic_percent": {"Al": 18.04, "Hf": 12.55, "Mg": 8.63, "O": 60.78}, "method": "One cell of this glass, which learned potentials quenched from the melt and DFT then relaxed. One cell's values scatter about the glass's. Springs kept the hot anions from pairing. So fast a quench leaves more disorder than a real glass has, and the composition may really crystallise or unmix. VASP then calculated the cells in r²SCAN+rVV10 at one k-point, without spin. A cell counts as relaxed if no force is over 0.15 eV/Å. A learned potential proposes how the ions follow a strain or a field, and directions in which it slides are pinned. That can leave one cell's modulus a fifth too high. The moduli are Voigt's averages, an upper bound. Neighbours are counted within 1.32 times the cation's usual distance to its three nearest anions, and their means are over the cations. The mean bond length averages each kind of bond's median. The formation energy is from the elements' crystals and molecules, whose runs had their own cutoff and k-meshes, with no correction. The electrons' responses are plain r²SCAN's. The spectrum is of independent electrons on a finer mesh, with the empty bands raised by HSE06's shift. Tauc's line is fitted where α is 30,000 to 200,000 per cm, and no gap is given where it ends well below the cells' lowest transitions. The index is at 633 nm, from ε∞ in a finite field, with that spectrum's dispersion.", "check_against_measurements": {"summary": "Against measurements on dense films and bulk glasses of oxides and oxynitrides, this method's mean error, and its root-mean-square error in a change, were: density 1% low and 5% (45 cases); Young's modulus 18% low and 21% (29 cases); index 1% high and 3% (34 cases); dielectric constant κ 3% low and 37% (76 cases); Tauc gap 13% low and 23% (31 cases, and 1 with no value). Over amorphous materials of all sorts, they were 1% high and 2% for 50 bond lengths, and 1% high and 13% for 53 coordination numbers. No formation energy or thermal conductivity was compared.", "properties": {"density": {"bar": "met", "least_change_taken_as_resolved": "12%"}, "Young's modulus": {"bar": "missed, with an error in a change of 21% (23% among films), against a bar of 11% and 64% for predicting no change", "least_change_taken_as_resolved": "26%"}, "refractive index": {"bar": "missed, with an error in a change of 4.1% among films, against a bar of 3.5% and 19% for predicting no change", "least_change_taken_as_resolved": "7%"}, "dielectric constant κ": {"bar": "missed, with an error in a change of 37% (45% among films), against a bar of 15% and 90% for predicting no change", "least_change_taken_as_resolved": "57%"}, "Tauc gap": {"bar": "missed, with an error in a change of 23%, against a bar of 9% and 39% for predicting no change", "least_change_taken_as_resolved": "26%"}, "mean bond length": {"bar": "missed, with an error in a change of 2.7% among films, against a bar of 2% and 22% for predicting no change", "least_change_taken_as_resolved": "4%"}, "mean coordination number": {"bar": "missed, with an error in a change of 13% (15% among films), against a bar of 10% and 69% for predicting no change", "least_change_taken_as_resolved": "17%"}}}, "atoms_in_the_cell": {"Al": 18, "Hf": 12, "Mg": 9, "O": 60}, "density_g_per_cm3": 5.128, "youngs_modulus_gpa": 122.307, "mean_coordination": 4.846, "mean_bond_length_angstrom": 1.941, "formation_energy_ev_per_atom": -3.334, "static_dielectric_constant": 10.028, "refractive_index": 1.771, "tauc_gap_ev": 5.994, "bulk_modulus_gpa": 115.923, "shear_modulus_gpa": 46.183, "electronic_dielectric_constant": 3.07, "hse06_gap_between_levels_at_gamma_ev": 5.142, "failures": [], "structure_from_the_learned_potential": {"cubic_cell_side_angstrom": 10.728, "positions_angstrom": {"Al": [[0.142, 0.089, 2.615], [3.994, 1.545, 6.121], [0.747, 4.658, 2.353], [9.296, 2.596, 1.261], [10.457, 4.677, 10.587], [3.948, 10.709, 8.825], [7.485, 6.853, 7.853], [3.537, 5.325, 3.992], [8.674, 5.19, 2.262], [8.253, 1.201, 3.289], [8.787, 9.091, 8.026], [5.755, 0.02, 3.627], [2.124, 9.708, 7.224], [9.554, 6.821, 5.466], [0.887, 8.959, 4.571], [1.788, 6.619, 6.359], [4.286, 3.253, 2.055], [10.397, 7.198, 0.426]], "Hf": [[5.525, 6.187, 1.649], [6.146, 8.57, 10.467], [0.486, 10.005, 10.395], [3.018, 7.914, 9.614], [1.575, 3.457, 7.769], [4.444, 4.509, 9.573], [7.252, 0.861, 5.983], [2.875, 0.497, 3.002], [9.702, 1.718, 8.813], [8.532, 8.567, 2.526], [6.704, 3.579, 7.316], [6.327, 1.626, 10.624]], "Mg": [[3.683, 8.415, 2.498], [1.854, 2.317, 0.253], [0.153, 0.998, 5.556], [7.586, 4.948, 10.077], [9.892, 5.438, 7.91], [7.019, 8.518, 5.59], [6.538, 3.471, 3.628], [9.165, 3.716, 4.799], [4.525, 6.326, 6.991]], "O": [[4.568, 10.157, 2.475], [4.036, 1.085, 4.445], [4.675, 4.019, 3.591], [6.088, 6.184, 10.343], [4.555, 1.274, 9.736], [9.535, 0.961, 2.006], [0.309, 3.285, 1.129], [4.662, 9.114, 9.1], [8.481, 1.947, 10.49], [0.552, 7.35, 5.263], [0.886, 9.967, 6.052], [10.28, 9.392, 3.472], [6.225, 7.169, 6.736], [6.694, 7.954, 1.628], [10.434, 3.716, 9.074], [3.025, 2.101, 1.769], [7.589, 8.197, 9.044], [3.486, 0.119, 7.11], [9.826, 10.235, 8.833], [0.699, 5.751, 0.943], [9.805, 8.965, 0.767], [6.27, 3.46, 9.595], [7.288, 3.706, 5.469], [3.659, 6.227, 8.895], [2.429, 7.98, 7.359], [8.045, 9.898, 6.706], [5.611, 1.837, 6.767], [0.202, 2.051, 7.177], [9.796, 6.192, 9.785], [1.05, 0.98, 3.821], [8.025, 1.937, 7.661], [4.326, 4.618, 0.904], [10.019, 4.804, 3.322], [0.609, 1.259, 9.944], [2.237, 9.963, 9.069], [2.161, 4.666, 3.235], [9.172, 6.8, 1.742], [1.398, 10.605, 1.39], [8.396, 7.653, 4.388], [9.595, 5.187, 5.972], [1.156, 5.369, 7.405], [4.99, 4.52, 7.577], [9.046, 1.372, 4.924], [2.663, 3.489, 9.49], [5.988, 10.064, 5.224], [8.354, 2.949, 2.784], [1.15, 8.028, 10.357], [7.489, 10.268, 2.971], [4.273, 6.704, 3.116], [2.831, 2.774, 6.492], [4.148, 7.851, 0.588], [3.228, 6.021, 5.58], [2.322, 9.204, 3.632], [6.622, 1.52, 4.064], [5.777, 2.363, 1.609], [8.849, 4.341, 0.683], [7.829, 5.173, 8.158], [6.965, 5.235, 2.59], [6.692, 10.391, 10.697], [9.089, 7.487, 7.161]]}}, "structure_relaxed_by_dft": {"cubic_cell_side_angstrom": 10.722, "positions_angstrom": {"Al": [[0.142, 0.092, 2.615], [3.991, 1.541, 6.113], [0.745, 4.662, 2.36], [9.29, 2.606, 1.264], [10.452, 4.686, 10.583], [3.946, 10.708, 8.811], [7.497, 6.836, 7.843], [3.538, 5.318, 4.0], [8.66, 5.2, 2.263], [8.24, 1.202, 3.284], [8.785, 9.083, 8.023], [5.734, 0.034, 3.62], [2.113, 9.703, 7.221], [9.55, 6.808, 5.454], [0.878, 8.95, 4.57], [1.788, 6.613, 6.355], [4.298, 3.242, 2.058], [10.394, 7.208, 0.425]], "Hf": [[5.517, 6.192, 1.64], [6.142, 8.564, 10.441], [0.491, 10.007, 10.392], [3.015, 7.915, 9.602], [1.57, 3.45, 7.772], [4.45, 4.513, 9.566], [7.248, 0.863, 5.977], [2.871, 0.498, 2.99], [9.697, 1.71, 8.81], [8.526, 8.574, 2.516], [6.703, 3.565, 7.326], [6.337, 1.618, 10.616]], "Mg": [[3.665, 8.405, 2.487], [1.855, 2.338, 0.251], [0.151, 0.999, 5.554], [7.579, 4.937, 10.072], [9.897, 5.429, 7.906], [7.005, 8.511, 5.585], [6.54, 3.48, 3.636], [9.161, 3.707, 4.795], [4.532, 6.317, 6.999]], "O": [[4.558, 10.149, 2.457], [4.042, 1.091, 4.43], [4.673, 4.01, 3.596], [6.069, 6.167, 10.319], [4.567, 1.27, 9.729], [9.533, 0.969, 2.007], [0.306, 3.293, 1.136], [4.656, 9.111, 9.087], [8.482, 1.959, 10.489], [0.554, 7.336, 5.254], [0.87, 9.958, 6.052], [10.271, 9.392, 3.473], [6.233, 7.152, 6.732], [6.69, 7.951, 1.607], [10.432, 3.709, 9.08], [3.021, 2.109, 1.766], [7.593, 8.177, 9.038], [3.475, 0.116, 7.096], [9.823, 10.233, 8.831], [0.694, 5.76, 0.958], [9.804, 8.973, 0.778], [6.274, 3.449, 9.59], [7.294, 3.676, 5.476], [3.652, 6.225, 8.892], [2.405, 7.975, 7.367], [8.022, 9.891, 6.719], [5.602, 1.831, 6.767], [0.191, 2.055, 7.173], [9.803, 6.195, 9.774], [1.052, 0.978, 3.827], [8.011, 1.925, 7.676], [4.341, 4.601, 0.907], [10.005, 4.816, 3.322], [0.614, 1.267, 9.946], [2.234, 9.967, 9.065], [2.148, 4.673, 3.258], [9.155, 6.805, 1.731], [1.402, 10.594, 1.394], [8.396, 7.651, 4.378], [9.587, 5.174, 5.974], [1.162, 5.36, 7.401], [4.991, 4.515, 7.58], [9.042, 1.364, 4.919], [2.662, 3.495, 9.49], [5.982, 10.061, 5.209], [8.348, 2.954, 2.788], [1.15, 8.03, 10.358], [7.473, 10.275, 2.946], [4.264, 6.695, 3.11], [2.829, 2.767, 6.494], [4.15, 7.836, 0.583], [3.236, 6.022, 5.586], [2.316, 9.2, 3.634], [6.616, 1.526, 4.068], [5.78, 2.338, 1.612], [8.845, 4.35, 0.686], [7.838, 5.155, 8.155], [6.954, 5.241, 2.598], [6.72, 10.381, 10.65], [9.096, 7.483, 7.148]]}}, "run_times": ["melt and quench on the learned potential PET-MAD-S 1.6 (with VASP's single points, to correct its pressure), 6 runs (97 to 102 atoms): 5,331 to 6,531 s each on 4 vCPUs (AMD EPYC).", "r²SCAN+rVV10 relaxation in VASP, 6 runs (97 to 102 atoms): 296 to 648 s each on 16 vCPUs (AMD EPYC, Intel Xeon).", "r²SCAN response to a field in VASP, 4 runs (97 to 102 atoms): 639 to 1,413 s each on 16 vCPUs (AMD EPYC).", "r²SCAN+rVV10 force constants in VASP, 4 runs (97 to 102 atoms): 523 to 580 s each on 16 vCPUs (AMD EPYC, Intel Xeon).", "r²SCAN+rVV10 elastic constants in VASP, 6 runs (97 to 102 atoms): 640 to 1,144 s each on 16 vCPUs (AMD EPYC, Intel Xeon).", "HSE06 levels in VASP, 4 runs (97 to 102 atoms): 163 to 367 s each on 16 vCPUs (AMD EPYC, Intel Xeon).", "r²SCAN optical spectrum in VASP, 4 runs (97 to 102 atoms): 549 to 809 s each on 16 vCPUs (AMD EPYC)."]}